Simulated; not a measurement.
{"material": "amorphous Hf₇₆Al₁₉Nb₅ oxide", "nominal_atomic_percent": {"Al": 6.48, "Hf": 25.94, "Nb": 1.71, "O": 65.87}, "how_its_cells_were_made": "The learned potential PET-MAD-S 1.6 cooled 6 melts of about 99 atoms (starting temperature 4200 to 4500 K) at 91 to 99 K/ps, with its pressure corrected to DFT's, to 45% of their starting temperature, and then to 300 K in a few ps. VASP, in r²SCAN+rVV10 without spin, then relaxed each glass's atoms and volume at 0 K. Springs kept the hot anions from pairing. So fast a quench leaves more disorder than a real glass has, and the composition may really crystallise or unmix.", "cell": "Number 4 of 6. One cell's values scatter about the glass's.", "atoms_in_the_cell": {"Al": 6, "Hf": 25, "Nb": 2, "O": 64}, "structure": {"method": "A learned potential's quench, last relaxed in r²SCAN+rVV10 by our DFT code.", "cubic_cell_side_angstrom": 10.383, "positions_angstrom": {"Al": [[5.72, 8.12, 7.64], [0.39, 2.36, 5.49], [3.82, 5.01, 4.86], [8.85, 4.73, 4.58], [6.09, 10.18, 9.13], [5.89, 6.09, 0.15]], "Hf": [[2.78, 0.82, 9.63], [0.74, 6.15, 9.73], [6.54, 9.79, 2.22], [6.24, 2.97, 10.01], [3.71, 1.52, 3.26], [1.56, 9.15, 1.93], [1.17, 5.84, 5.68], [3.12, 3.77, 0.32], [6.28, 10.22, 5.39], [8.43, 0.89, 7.66], [8.3, 5.8, 8.08], [9.6, 8.56, 4.87], [8.66, 6.25, 2.32], [0.25, 3.25, 8.32], [3.06, 6.18, 2.23], [3.45, 7.9, 9.75], [6.69, 3.54, 6.34], [6.01, 4.36, 2.96], [0.95, 3.42, 2.92], [6.17, 7.08, 4.96], [3.35, 2.15, 6.34], [8.5, 8.31, 0.02], [0.32, 8.95, 7.88], [8.44, 2.11, 2.76], [4.13, 5.05, 7.8]], "Nb": [[3.26, 8.81, 4.88], [10.04, 0.76, 0.32]], "O": [[2.63, 5.22, 9.25], [2.06, 2.25, 4.53], [4.76, 6.04, 3.67], [1.43, 2.29, 6.94], [3.51, 0.93, 7.84], [9.64, 4.73, 9.41], [4.54, 6.98, 0.82], [0.18, 4.12, 4.98], [3.18, 9.57, 0.41], [4.88, 3.17, 7.36], [9.59, 7.37, 8.73], [7.19, 6.81, 9.57], [7.6, 8.56, 4.96], [6.91, 5.5, 1.45], [2.51, 7.77, 3.31], [5.1, 0.76, 2.11], [5.09, 4.66, 9.72], [6.94, 1.54, 6.32], [6.81, 1.36, 9.07], [1.74, 2.66, 9.62], [0.57, 5.21, 7.49], [9.38, 1.93, 9.24], [1.59, 4.86, 1.29], [6.97, 7.02, 6.96], [4.41, 0.68, 5.16], [5.45, 8.81, 3.7], [7.18, 4.03, 8.35], [7.43, 3.37, 4.31], [4.71, 9.2, 8.79], [1.75, 7.71, 8.67], [8.28, 4.9, 6.25], [9.41, 2.45, 6.77], [10.04, 2.41, 1.44], [7.32, 5.78, 3.94], [2.59, 2.6, 1.99], [8.97, 9.82, 9.05], [9.56, 10.0, 6.44], [9.28, 4.31, 2.81], [4.67, 6.86, 8.35], [2.79, 10.12, 3.39], [10.25, 9.17, 0.68], [3.0, 6.83, 5.6], [6.78, 9.68, 7.5], [4.62, 3.33, 4.3], [0.13, 9.23, 3.34], [6.81, 2.95, 1.58], [2.08, 9.43, 6.04], [4.33, 4.51, 1.77], [10.0, 1.9, 3.97], [8.38, 0.52, 1.4], [5.35, 5.28, 5.99], [1.96, 7.32, 0.83], [6.66, 9.35, 0.17], [7.29, 0.57, 3.74], [9.72, 6.68, 0.77], [1.37, 0.65, 1.09], [1.02, 0.13, 8.93], [7.87, 8.1, 2.04], [9.73, 6.5, 4.18], [2.87, 4.4, 6.3], [0.29, 7.6, 6.26], [4.37, 2.19, 10.2], [4.97, 8.53, 6.05], [2.27, 5.02, 3.8]]}}, "density": {"method": "The volume that VASP's r²SCAN+rVV10 gave after the learned potential's quench.", "known_error": "It was 4% from the measured density (root mean square) in 45 oxide glasses and dense films.", "g_per_cm3": 8.66}, "thermal_conductivity": {"method": "Calculated by the harmonic theory of Allen and Feldman, in r²SCAN+rVV10 without spin, by our plane-wave PAW DFT code. That relaxed the cell's atoms again at its volume, to 0.003 eV/Å, and found its force constants by perturbation theory, at 500 eV and Γ. They were interpolated to 4×4×4 wavevectors, with the long-ranged forces of the Born charges. A mode's diffusivity sums its couplings to the others by the heat flux, and we gave that sum's delta function a Gaussian's standard deviation of 1.3 meV, which is four spacings of the lower half of the modes. The modes have Bose–Einstein statistics, and the structure is frozen at every temperature. Anharmonicity, the long free paths of sound waves, any electrons' heat and a film's interfaces are left out.", "known_error": "It usually reads low, and it failed its check on films. For about 55 bulk oxide glasses at room temperature, it gave a median 0.8 of the measured value, and 0.65 to 1.1 for eight in ten. About a quarter of those were measured as diffusivities, which we multiplied by our own heat capacities. For 19 oxide and nitride films the median was 0.8 too, but that range was 0.5 to 1.6, and it predicted the changes between one laboratory's films no better than assuming none. In–Zn and In–Ga–Zn oxides read 0.45 to 0.75, and no oxide of Hf or Zr could be checked. Other temperatures are nearly unchecked, and the cold values can be much lower still, as Si₃N₄'s was at 100 K.", "at_300_k_w_per_m_k": 0.901, "along_x_y_and_z_at_300_k_w_per_m_k": [0.86, 0.933, 0.908], "by_temperature_w_per_m_k": {"100 K": 0.407, "150 K": 0.585, "200 K": 0.724, "250 K": 0.826, "300 K": 0.901, "400 K": 0.995, "500 K": 1.05, "600 K": 1.08}}, "dielectric_response": {"method": "Perturbation theory in r²SCAN+rVV10 by our DFT code, on a shifted 2×2×2 mesh, with the ions' part from the harmonic modes at Γ. One soft mode can dominate that part in a cell.", "known_error": "These weren't themselves checked against measurements. In 356 oxide cells both constants were a median 2% above those of a method in VASP, whose static constant erred by about 25% against measured oxides. That one was 1.6 to 1.8 times too high for five of nine films with much La or Zr, and only 0.4 to 0.6 of the four highest measured constants, those of Nb₂O₅, SrTa₂O₆, LaLuO₃ and a bismuth borate.", "electronic_dielectric_constant": 4.38, "static_dielectric_constant": 19.1, "mean_born_charges_e": {"Al": 3.06, "Hf": 5.04, "Nb": 5.47, "O": -2.43}}, "run_times": ["r²SCAN+rVV10 relaxation, perturbation theory with a field and Allen–Feldman sums in our DFT code (97 atoms): 664 s on 16 vCPUs (AMD EPYC)."]}